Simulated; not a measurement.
{"fragment": "TiCpCl3", "formula": "TiC5H5Cl3", "covered_by": "CH3*, 10 in the cell, or 7.3 a nm²", "abbreviations": {"Cp": "cyclopentadienyl, C5H5"}, "face": "C54-TiSi₂(111)", "about": "Part of a network of reactions for the thermal atomic layer deposition of TiSi2 on itself. The slab was cut from the crystal at rev-vdW-DF2's lattice (a = 4.805, b = 8.267, c = 8.541 Å), and is 6.9 Å thick, with its lowest 42% of atoms held and Si outermost. In rev-vdW-DF2 it had the lowest surface energy of 26 endings of 9 low-index faces that aren't polar, each in its smallest cell, at chemical potentials midway between those of the film's equilibria with its two neighbouring solids. In rev-vdW-DF2's tests of this slab with Cl, CO and an adatom, a finer k-mesh than the energies' moved an energy of adsorption by up to 0.01 eV (1.1%), a wider cell (where the site was the same) by 0.006 eV (0.5%), and more held layers by 0.04 eV (3.5%), where the percentages are of those energies' mean size. The film is taken to be this form of the crystal, though it may grow in another, or be amorphous.", "method": "Plane-wave PAW DFT in our DFT code. rev-vdW-DF2 made the structures and vibrations, from starts that learned potentials proposed, and r²SCAN+rVV10, optB88-vdW and RPBE are single points on those structures. optB88-vdW is close kin to rev-vdW-DF2, so their agreement shows little. RPBE has no dispersion, so it binds large fragments too weakly, to the slab and to each other. A star marks what is adsorbed. Energies are electronic, with no zero-point energy unless they say so. PET-MAD ran with D3 dispersion. The slab is Ti24Si48, with its lowest 30 atoms held, in a cell of 1.36 nm² by 27.5 Å, with a dipole correction. Its k-mesh is 2×2 shifted for structures and 3×3 for energies, which are extrapolated from a Gaussian smearing of 0.2 eV. Each energy had a search for lower electronic states. rev-vdW-DF2's also tested for a magnet, and the other methods have spin only where it found one. In a bond or a structure the slab's atoms are marked (s) and the layer's (l), and z is from the slab's highest atom under the layer alone. Atoms count as bonded within 1.22 times the sum of their covalent radii plus 0.1 Å, and hollows of different stacking aren't told apart. Wavenumbers are with the slab held still, so by the reduced mass the stretch of a bond to one of its atoms is too low, by up to about half where that atom is much the lighter. The layer is held still too, so the stretch of a heavy atom's bond to one of its light atoms can be several times too low. The layer's copies are spectators, and whatever the equation names is added to them. Every structure has that same count, which stay whole on the slab but are arranged anew, and its energy is taken against the layer alone, as its own search arranged it, which needn't be the lowest way. What is added can squeeze the spectators into the rest of a small cell, which can cost more than on a wide face at this coverage. Only a metal atom that is added, bare or in a complex, may bond to spectators, and not if one of its ligands is their like. Any other bond to one counts as another species, and so as another step. Whether such a layer would form, or last at a process's temperature, isn't tested here.", "the_layer_alone_in_rev-vdW-DF2": {"copies_by_their_bonds": {"C to 1 Si": 7, "C to 1 Si and 1 Ti; H to 1 Ti": 3}, "it_rebuilds_the_face": "It moves atoms of the slab by up to about 1.5 Å."}, "known_errors": ["Against 9 binding energies of H, O and small molecules on Ru, Rh and Ir, derived from measurements, the mean absolute error was 0.33 eV (29% of the mean size) in rev-vdW-DF2, 0.49 (43%) in r²SCAN+rVV10, 0.33 (29%) in optB88-vdW and 0.29 (25%) in RPBE. In rev-vdW-DF2, all of them were too strong. RPBE's error is mostly that of NH₃ and two alkanes, which it binds too weakly or not at all. In rev-vdW-DF2, 7 differences between them of over 0.2 eV (0.61 on average) were 25% off, and 100% had the right sign. So rev-vdW-DF2 missed our pass mark (0.2 eV and 25%, with differences under 50% off and 85% right in sign). Trends between faces are barely tested. No measured case had a halogen, a precursor or a large ligand, or was on Mo or a compound.", "In all 26 whole reactions that were checked against tabulated enthalpies (of metal halides, carbonyls and RuO₄), all four methods put the way from the gaseous precursor to the film too far uphill, by a mean 1.6 to 1.9 eV a molecule (47% to 57% of the mean size). Their spread doesn't show this error, and how it's shared among the steps is unknown.", "That check is of clean faces. Among spectators only two values were checked, water's binding among O on Ru and CO's barrier to burning among O on Rh (with 0.44 of a layer, against the measured 0.5), and the mean absolute error was 0.18 eV (20% of the mean size) in rev-vdW-DF2, 0.33 (37%) in r²SCAN+rVV10, 0.18 (21%) in optB88-vdW and 0.27 (30%) in RPBE. These are too few for a pass.", "A lower arrangement may exist. A fragment that is no step's reactant has seldom had such a start.", "Of 161 random states and tops on covered faces, a search twice as long from another seed found one lower by over 0.1 eV for 29 (18%), by 1.12 eV at most, and only a higher one for 25. It found one for 1 of the 2 that had none.", "In 14 random cases with no spin in the narrower cells, VASP's r²SCAN+rVV10 gave the saddles' heights over their two ends within 0.008 eV of this program's on average (1.0% of their mean size), and 0.04 eV at worst."], "search": "The learned potential PET-MAD relaxed 56 starts, and then 48 changes to the lowest. The starts brought the free molecule down onto the layer or into a hole in it, or took its poses from the clean face, so a lower form may lie behind a barrier. Some were set aside, as one of the slab's atoms left its site (9 starts). Another learned potential relaxed the lowest again. DFT relaxed 6 of the proposed structures.", "reaction": "TiCpCl3(g) → TiCpCl3*", "its_energy_eV": {"covered": {"rev-vdW-DF2": -0.62, "r²SCAN+rVV10": -0.64, "optB88-vdW": -0.83, "RPBE": 0.29, "range": "1.12 eV, 188% of their mean size (0.21 eV without RPBE)", "signs": "differ, but only by RPBE's"}, "clean": {"rev-vdW-DF2": -0.59, "r²SCAN+rVV10": -0.59, "optB88-vdW": -0.72, "RPBE": 0.36}}, "rise_from_the_clean_face_eV": {"rev-vdW-DF2": -0.03, "r²SCAN+rVV10": -0.04, "optB88-vdW": -0.12, "RPBE": -0.07, "range": "0.09 eV, of values near zero (0.09 eV without RPBE)", "signs": "too near zero to tell"}, "in_rev-vdW-DF2": {"bonded": "no bond to the slab", "bonded_on_the_clean_face": "no bond to the slab", "bonds_to_the_slab_Å": "none, and the nearest contact is 3.17 Å", "own_bonds_Å": {"Ti1–C2": 2.38, "Ti1–C4": 2.35, "C2–C4": 1.42, "Ti1–C6": 2.35, "C4–C6": 1.42, "Ti1–C8": 2.36, "C6–C8": 1.42, "Ti1–C10": 2.39, "C2–C10": 1.41, "C8–C10": 1.42, "Ti1–Cl12": 2.26, "Ti1–Cl13": 2.24, "Ti1–Cl14": 2.26}, "bader_charge_e": -0.22, "bader_charges_e": {"Ti1": 1.81, "C2": -0.12, "C4": -0.14, "C6": -0.12, "C8": -0.14, "C10": -0.12, "Cl12": -0.58, "Cl13": -0.56, "Cl14": -0.58}, "work_function_eV": {"the_layer_alone": 3.76, "with_it": 3.89}, "moment_of_the_cell_μB": 0.15, "wavenumbers_cm-1": "24 27 35 39 43 53 66 109 118 141 148 155 261 277 296 389 400 426 592 593 801 808 820 830 831 899 903 1012 1014 1059 1060 1129 1254 1362 1362 1428 1434 3134 3139 3148 3154 3167", "to_the_nearest_spectators_Å": ["Cl12–H(l) 2.76", "Cl12–H(l) 2.77", "Cl14–H(l) 3.01"], "structure_Å": "Ti1 0.00 0.00 4.10; C2 -2.05 -1.20 4.28; H3 -2.17 -2.11 3.70; C4 -1.46 -1.11 5.57; H5 -1.07 -1.95 6.15; C6 -1.44 0.25 5.95; H7 -1.02 0.65 6.87; C8 -1.98 1.01 4.88; H9 -2.06 2.10 4.84; C10 -2.37 0.11 3.85; H11 -2.78 0.40 2.89; Cl12 0.91 -1.93 3.37; Cl13 1.60 0.87 5.41; Cl14 0.07 1.33 2.28; H(l) -0.86 -2.38 1.30; H(l) 2.86 -3.04 1.75; H(l) -2.28 2.78 1.09"}, "notes_on_the_results": {"doubts": ["TiCpCl3*, with the layer, moves an atom of the slab by about 1.93 Å, so it doesn't simply lie on the face as that was cut."]}, "run_times": ["a search for a fragment's layers with the learned potential PET-MAD (168 atoms): 6,295 s on 16 vCPUs (AMD EPYC).", "anneals by molecular dynamics, and relaxations with a learned potential, and not DFT (112 atoms): 101 s on one shared H100.", "relaxations with a learned potential, and not DFT, 2 runs (112 to 126 atoms): 1 to 2 s each on one shared H100.", "rev-vdW-DF2 relaxation of a slab in our DFT code, 11 runs (112 to 126 atoms): 127 to 2,591 s each on 16 vCPUs (AMD EPYC, Intel Xeon).", "rev-vdW-DF2 single point on a slab in our DFT code, with a search for lower electronic states, 5 runs (112 atoms): 25 to 625 s each on 16 vCPUs (AMD EPYC, Intel Xeon).", "a search for a fragment's poses with the learned potential PET-MAD (86 atoms): 881 s on 16 vCPUs (AMD EPYC).", "a search for a fragment's poses among spectators with the learned potential PET-MAD, 2 runs (126 atoms): 978 to 1,154 s each on 16 vCPUs (AMD EPYC, Intel Xeon).", "r²SCAN+rVV10 single point on a slab in our DFT code, with a search for lower electronic states, 2 runs (112 atoms): 249 to 327 s each on 16 vCPUs (AMD EPYC, Intel Xeon).", "optB88-vdW single point on a slab in our DFT code, with a search for lower electronic states, 2 runs (112 atoms): 43 to 47 s each on 16 vCPUs (AMD EPYC).", "RPBE single point on a slab in our DFT code, with a search for lower electronic states, 2 runs (112 atoms): 35 to 58 s each on 16 vCPUs (AMD EPYC, Intel Xeon).", "rev-vdW-DF2 single point on a slab in our DFT code, with a search for lower electronic states (126 atoms): 215 s on 32 vCPUs (Intel Xeon).", "rev-vdW-DF2 force constants of an adsorbate by finite differences in our DFT code, 3 runs (126 atoms): 757 to 1,733 s each on 16 vCPUs (AMD EPYC, Intel Xeon).", "r²SCAN+rVV10 single point on a slab in our DFT code, with a search for lower electronic states (126 atoms): 284 s on 32 vCPUs (Intel Xeon).", "optB88-vdW single point on a slab in our DFT code, with a search for lower electronic states (126 atoms): 211 s on 32 vCPUs (Intel Xeon).", "RPBE single point on a slab in our DFT code, with a search for lower electronic states (126 atoms): 219 s on 32 vCPUs (Intel Xeon)."]}